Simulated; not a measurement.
{"formula": "Fe3Co", "space_group": "Fm-3m", "property": "surface energy and work function", "of": {"face": "(1 1 0)", "termination": "Fe3Co, with Fe3Co at 2.01 Å beneath it as cut"}, "method": {"name": "r²SCAN on a slab", "program": "dft", "known_error": "In our r²SCAN tests on four faces of Fe and Ni, work functions were 0.25 to 1.0 eV too low, and Fe's mean surface energy matched measurement; other magnets' are untested."}, "notes": ["The slab was started in the crystal's magnetic order, and no other was tried at the face.", "The surface stress is rough: in our test on one face of a metal, it went from 0.8 to 1.9 N/m with the mesh and the thickness.", "The moments are sizes, for each element's outermost atoms, however deep those lie. Each is within a sphere whose radius is about 0.4 of its atom's shortest bond, so a change in that bond at the face changes the value by that alone.", "The cut breaks 35.1 Fe–Co (2.46 to 2.84 Å) and 35.1 Fe–Fe (2.46 to 2.84 Å) bonds per nm², for the two new faces together.", "The slab is bare and stoichiometric. A learned potential (PET-OMat) chose its cut and starting positions, from which r²SCAN relaxed it. A reconstruction may have been missed, and no other thickness was tried.", "The remaining notes are on the crystal's structure and ground state.", "r²SCAN puts the magnetic metals Cr, Fe and Co too low in energy beside many of their compounds, so one that has been made can seem unstable, most of all where that element is among its competing phases.", "r²SCAN can give a metal moments that are too large, or that the real one lacks, and can choose the wrong order."], "caution": "The crystal's structure or ground state is in some doubt; see the notes after the results.", "structure": {"cell": {"a": 5.676}, "sites": [["Fe", "4a", 0, 0, 0], ["Fe", "8c", 0.25, 0.25, 0.25], ["Co", "4b", 0.5, 0.5, 0.5]], "relaxed_in": "r²SCAN", "starting_structure": "an ordered model of a disordered alloy, made by putting other elements into a structure from the Materials Project or the Crystallography Open Database and relaxing it with the learned potential PET-OMat", "slab": {"atoms": 24, "thickness_A": 12.0, "surface_cell": {"a": 4.01, "b": 5.68, "gamma": 90.0}}}, "values": {"surface_energy_J_per_m2": 2.6, "work_function_eV": 4.88, "tensile_surface_stress_averaged_over_directions_N_per_m": 2.0, "outer_atoms_move_out_from_slab_middle_A": {"Fe": {"least": -0.03, "greatest": 0.11}, "Co": -0.11}, "moment_within_spheres_of_topmost_atoms_μB": {"Fe": 2.99, "Co": 1.95}, "their_moment_within_spheres_in_the_crystal_μB": {"Fe": 2.79, "Co": 1.95}}, "ground_state": {"method": "r²SCAN", "program": "dft", "energy_above_hull_meV_per_atom": 17, "magnetic_order": "ferromagnetic"}, "notes_on_the_results": {"notes": ["The remaining notes are on the crystal's structure and ground state.", "Another structure of this formula, one from the Materials Project in space group P4/mmm, lies 11 meV per atom below the crystal."]}, "run_times": {"this_property": ["The learned potential PET-OMat, first guess at the structure, which DFT may not use (4 atoms): 9 s on 4 vCPUs (AMD EPYC).", "The learned potential PET-OMat, screening and relaxations of candidate slabs, 3 runs (at most 96 atoms): from 22 s (1 face) to 72 s (7 faces) on 16 vCPUs, summing to 2.0 min.", "r²SCAN relaxation in a fixed cell, 4 runs (spin-polarised, cell with vacuum): from 20 s (16 atoms, 81 k-points, 4 steps) to 82 s (32 atoms, 54 k-points, 5 steps) on 16 vCPUs (AMD EPYC), summing to 2.8 min.", "r²SCAN single point, 5 runs (spin-polarised): from 21 s (16 atoms, 196 k-points, cell with vacuum) to 92 s (32 atoms, 112 k-points, cell with vacuum) on 16 vCPUs (AMD EPYC), summing to 4.5 min.", "r²SCAN single point, 3 runs (4 atoms, spin-polarised): from 54 s (3,920 k-points) to 1.9 min (4,620 k-points) on 4 vCPUs (AMD EPYC), summing to 3.9 min.", "Together these used 2.8 vCPU-hours.", "These runs were for 4 cuts of its faces together."]}}